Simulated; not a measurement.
{"formula": "Mn2TiSi", "space_group": "Fm-3m", "property": "magnetocrystalline anisotropy and orbital moments", "method": {"name": "r²SCAN with spin–orbit coupling, by second variation with a local stand-in for r²SCAN's exchange–correlation kernel in the spins' response", "program": "dft", "known_error": "We haven't tested its orbital moments against measurements."}, "notes": ["Orbital moments are means over a site's atoms, within atomic spheres, in second variation, and positive where parallel to the atom's spin.", "The finest k-mesh has 729 points, with 40 empty bands and a smearing of 0.1 eV.", "The remaining notes are on the crystal's structure and ground state.", "r²SCAN can give a metal moments that are too large, or that the real one lacks, and can choose the wrong order."], "values": {"anisotropy_constant_MJ_per_m3": null, "spin_magnetisation_T": 0.49, "orbital_moments_μB": {"spins along a": {"Mn": 0.023, "Ti": -0.007, "Si": 0.003}}}, "structure": {"cell": {"a": 5.75}, "sites": [["Mn", "8c", 0.25, 0.25, 0.25], ["Ti", "4a", 0, 0, 0], ["Si", "4b", 0.5, 0.5, 0.5]], "relaxed_in": "r²SCAN", "starting_structure": "a calculated one from the Open Quantum Materials Database"}, "ground_state": {"method": "r²SCAN", "program": "dft", "energy_above_hull_meV_per_atom": 90, "magnetic_order": "ferrimagnetic"}, "notes_on_the_results": {"notes": ["Spin–orbit coupling is added to the collinear state by second variation. In r²SCAN the spin moments within atomic spheres are Mn 1.33, Ti −0.51, Si −0.06 μB.", "The crystal and its order are cubic, so to second order in the coupling no direction is favoured. The fourth-order constant that is left isn't calculated. In a metal it is usually some hundredths of a MJ/m³, but can be much more where an atom has a large orbital moment."]}, "run_times": {"this_property": ["r²SCAN single point with force-theorem magnetic anisotropy (4 atoms, 9×9×9 k-mesh, spin-polarised): 18 s on 4 vCPUs (Intel Xeon)."]}}